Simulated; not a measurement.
{"formula": "HgMo6S8", "space_group": "R-3", "property": "optical response and colour of a metal", "method": {"name": "r²SCAN", "program": "dft", "known_error": "In our tests on 21 metals, its reflectance near 633 nm missed the measured one by 4 percentage points in the median, but by 19 to 28 in copper, TiN and AuAl₂, and in an earlier test by 38 in VN."}, "notes": ["The spectrum is that of independent particles, without local fields or spin–orbit coupling. The free electrons' damping isn't calculated, but taken as 0.1 eV. The transitions between bands are smeared by 0.1 eV, and their lifetimes, which would smooth peaks and dips, are left out.", "A reflectance is a flat surface's at normal incidence, and the colour is that of its mirror reflection in daylight. They and ε are means over polarisations. The film is free-standing and has that mean ε, and the sunlight is AM1.5G. The sphere is far smaller than the wavelength, and a value for a range is a mean over photon energy. The dip is the lowest clear local minimum from 390 to 750 nm, and its place is only rough.", "The lowest plasmon is taken as the first energy at which ε₁ rises through zero with an ε₂ under 2, or under 5 if that zero is sharp. The strongest peak of energy loss can lie far higher. Over 8 eV ε₁ often grazes zero, so the plasmon can be many eV wide, and another zero could have counted. Its energy hasn't been tested against measurement."], "values": {"unscreened_plasma_energy_of_free_electrons_eV": 1.72, "polarisation_of_plasmon_and_onset": "none, as they are those of the mean ε", "lowest_plasmon_eV": 22.08, "interband_onset_eV": null, "reflectance_percent": {"450 nm": 45, "550 nm": 41, "633 nm": 46, "650 nm": 46}, "permittivity_at_633_nm": {"ε1": 15, "ε2": 17}, "dip_in_reflectance": {"wavelength_nm": 540, "reflectance_percent": 41}, "interband_ε2": {"0.5 eV": 25, "0.75 eV": 6.8, "1 eV": 5.3, "1.25 eV": 9.4, "1.5 eV": 9.7, "2 eV": 17, "3 eV": 14, "5 eV": 8.9}, "colour_CIELAB": {"L*": 72, "a*": 2, "b*": -1, "C*": 3}, "sunlight_absorbed_by_an_opaque_piece_percent": 58, "daylight_through_a_10_nm_film_percent": 27, "width_of_hyperbolic_range_eV": 0.0, "absorption_of_a_small_sphere_in_water_um2_per_um3": {"400 to 700 nm": 10, "700 to 1350 nm": 3.4}, "mean_interband_ε2_from_800_to_2500_nm": 9.0}, "structure": {"cell": {"a": 9.528, "c": 10.709}, "sites": [["Hg", "3a", 0, 0, 0], ["Mo", "18f", 0.013, 0.171, 0.395], ["S", "6c", 0, 0, 0.2246], ["S", "18f", 0.0228, 0.3856, 0.2551]], "relaxed_in": "r²SCAN", "starting_structure": "a calculated one from the Materials Cloud three-dimensional crystals database, as copied in the data set Massive Atomic Diversity"}, "ground_state": {"method": "r²SCAN", "program": "dft", "energy_above_hull_meV_per_atom": 37, "magnetic_order": "none"}, "notes_on_the_results": {"notes": ["The free electrons' plasma energy is 1.72 eV (1.7 across c and 1.8 along c). The mean ε₁ first rises through zero at 0.70 eV, but with an ε₂ of 8.5 that is too damped to count as a plasmon. The lowest zero that is sharp, or has little loss, is the plasmon at 22.08 eV.", "Up to 8 eV, the mean ε₂ of the transitions between bands has a local peak of 19 at 2.5 eV. It is already over 1 at 0.3 eV, the lowest energy that is looked at, so no onset is given. A clear window, in which it stays under 1 just above the plasmon, is looked for only where the plasmon lies under 5 eV.", "At 633 nm, depending on the polarisation, it reflects 43% across c and 52% along c, a contrast of 8 points by the unrounded values.", "Between 0.5 and 5 eV, a small sphere of it in water absorbs with its most prominent peak at 0.72 eV, where its cross-section for each volume is 6.1 μm² per μm³ and ε is −1.8 + 9.5i for the polarisation that absorbs most. By 5 eV that cross-section has risen further, to 44. The sphere's plasmon needs ε₁ near −3.5 and a small ε₂.", "From 5.62 eV to 5.98 eV, ε₁ is negative for one polarisation and positive for another, and that is the widest of several such stretches. But to count as hyperbolic it has to be larger in size than ε₂ in both, and no such range is 0.05 eV wide. Within that stretch it comes nearest at 5.72 eV, where ε is 0.89 + 9.1i across c and −1.0 + 10i along c."]}, "run_times": {"this_property": ["r²SCAN single point with independent-particle optics (15 atoms, 250 k-points, 112 empty bands): 18 min on 16 vCPUs (AMD EPYC)."]}}